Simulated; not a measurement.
{"formula": "BeO", "space_group": "P4_2/mnm", "property": "point defect", "of": {"defect": "Cl on O's site"}, "method": {"name": "HSE06 supercell at one k-point, with the atoms held where r²SCAN left them after a search in PBEsol, and corrected for its size", "program": "VASP 6.6.1, with our DFT code for the band gap and the permittivities, and pydefect 0.10.1 for the correction", "known_error": "Twenty donors' levels were 0.13 eV from measured ones on average, but the eight deeper than 0.1 eV were 0.3 off and the worst 1.2."}, "notes": ["Charges from +1 to −1 were calculated, in a supercell of 128 atoms whose images lie 10.7 Å apart. There, at one mean-value k-point, away from Γ, VASP relaxed nine defect structures with PBEsol, and then, with r²SCAN, the best at each charge that the defect held. A relaxation stops, often at its first step in the second functional, once it is predicted to gain under 4 meV more in the first or 8 meV in the second, and that gain is counted. One that runs out of steps may have up to 50 meV left. The size correction (after Kumagai and Oba) uses a static permittivity of 5.7 to 7.3 by axis.", "Only the nearest neighbours are listed, so longer bonds may be left out.", "The remaining notes are on the crystal's structure and ground state.", "A real form can lie above another if it is made at high pressure or temperature. DFT can also misrank two forms, as r²SCAN puts rutile above anatase, and hcp Co above bcc.", "The gap in r²SCAN is typically 20 to 30% too narrow, by our tests."], "caution": "Some of these results are doubtful; see the notes after them.", "structure": {"cell": {"a": 4.604, "c": 2.683}, "sites": [["Be", "4f", 0.1733, 0.1733, 0], ["O", "4g", 0.1889, 0.8111, 0]], "relaxed_in": "r²SCAN", "starting_structure": "a calculated one from the Materials Project"}, "values": {"host_band_gap_eV": 9.14, "stable_charges": [1, -1], "transition_levels": [{"charges": "+1/-1", "above_valence_band_eV": 7.89, "below_conduction_band_eV": 1.25}]}, "ground_state": {"method": "r²SCAN", "program": "our DFT code", "energy_above_hull_meV_per_atom": 15, "magnetic_order": "none"}, "notes_on_the_results": {"notes": ["VASP then ran HSE06 on three of the defect's structures and on the perfect cell, with the atoms held. Those are the states that were stable in r²SCAN or might become so, and the hybrid hasn't tested any other charge. The valence-band top is the perfect cell's highest level, moved by r²SCAN's step from its k-point to the true top, and the gap of 9.1 eV is HSE06's by our DFT code.", "As the Fermi level rises through the gap, the defect's charge goes from +1 to −1. (+1/−1) lies 7.89 eV above the valence-band top and 1.25 eV below the conduction-band bottom. It takes more than one electron at once (negative U), and there the charge 0 lies 0.28 eV higher.", "Counting from the valence-band top, the study from r²SCAN's energies, in the same gap, has (+1/0) at 7.54 eV; (0/−1) unsettled at 8.47 eV. That study's energy at a charge of 0 isn't plain r²SCAN's, whose self-interaction tends to spread a carrier. The trapped electron's energy is taken from its orbital, as calculated in the same structure without that carrier. Not all of that study's levels are settled.", "At a charge of +1, it has 4 Be at 1.94 to 2.07 Å, where O had 4 Be at 1.61 to 1.67 Å. At a charge of −1, it has 3 Be at 1.92 to 2.06 Å, where O had 4 Be at 1.61 to 1.67 Å (of which 1 Be is now 2.39 Å away), and 2 Be atoms have moved 0.6 to 0.7 Å off their sites.", "With self-interaction taken out, the study in r²SCAN traps an electron 1.60 eV from the conduction-band bottom, at a charge of 0. Methods can differ by half an eV or more on such a carrier, even on one structure.", "HSE06 often makes so wide a gap too narrow, by a few tenths of an eV or, in the widest, by over 2 eV, so levels may lie further from one edge or both than is given, and one just inside the true gap may be missed.", "The remaining notes are on the crystal's structure and ground state.", "The crystal lies 15 meV per atom above another structure of this formula, a measured one (COD 9008861) in space group P6_3mc."]}, "run_times": {"this_property": ["Our DFT code, r²SCAN single point (8 atoms, 160 k-points): 4 s on 4 vCPUs (AMD EPYC).", "Our DFT code, HSE06 single point with band energies (8 atoms, 108 k-points, bands at 1 k-point): 7 s on 16 vCPUs (AMD EPYC).", "Our DFT code, r²SCAN single point with band energies (8 atoms, 539 k-points, bands at 4 k-points): 5 s on 4 vCPUs (AMD EPYC).", "Our DFT code, r²SCAN DFPT Γ-point phonons, permittivity and Born charges with their ground state (8 atoms, 160 k-points, further k-points of its own for the field's response): 12 s on 4 vCPUs (AMD EPYC).", "pydefect, finite-size charge corrections, 14 runs: 2 to 3 s each on 4 vCPUs, summing to 30 s.", "Its runs, timed or not, include those on the perfect crystal, and the semilocal search for the defect's structures."]}}